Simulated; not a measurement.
{"formula": "CaTiTeO6", "space_group": "P312", "property": "refractive index and optical absorption", "method": {"name": "r²SCAN by independent particles, moved to HSE06's gap, without excitons, local fields, phonons or spin–orbit coupling", "program": "dft", "known_error": "In our tests on 54 crystals with direct gaps over 1.2 eV, it missed the refractive index measured below the gap by 3% on average, while Abbe numbers were about a quarter too high, and absorption near the edge was often only half the measured."}, "notes": ["If p, d or f levels of Te form a band edge, spin–orbit coupling mixes them, which can brighten a weak or forbidden transition, though not one that parity forbids, and can shrink the spread between polarisations.", "The onsets share the error of HSE06's gap. In our tests on 35 oxides of early transition metals to which it gave over 4 eV, HSE06's gap was always wider than the measured one, mostly an edge of absorption, by 1.0 eV on average.", "Coordinates of k are in the reciprocal axes of the conventional cell.", "The remaining notes are on the crystal's structure and ground state.", "In a wide-gap oxide of Ti, V, Nb, Ta, Mo or W, the gap in r²SCAN is typically 0 to 15% below the measured edge of absorption, by our tests."], "values": {"refractive_index_at_long_wavelengths": 1.94, "electronic_permittivity": 3.78, "refractive_index_at_589_nm": 1.99, "refractive_index_at_589_nm_by_polarisation": {"across c": 2.04, "along c": 1.89}, "birefringence_at_long_wavelengths": 0.132, "birefringence_at_589_nm": 0.147, "abbe_number": 30, "onset_of_direct_absorption_at_1_per_μm_eV": 4.68, "onset_above_band_gap_eV": 0.38, "onset_of_direct_absorption_at_10_per_μm_eV": 5.14, "direct_absorption_at_589_nm_per_μm": 0, "efficiency_of_an_ideal_solar_cell_0.5_μm_thick_by_direct_absorption_percent": 0.0}, "structure": {"cell": {"a": 5.16, "c": 5.007}, "sites": [["Ca", "1a", 0, 0, 0], ["Ti", "1d", "1/3", "2/3", 0.5], ["Te", "1f", "2/3", "1/3", 0.5], ["O", "6l", 0.3758, 0.0061, 0.7131]], "relaxed_in": "r²SCAN", "starting_structure": "a calculated one, made by putting other elements into a structure from the Materials Project or the Crystallography Open Database and relaxing it with the learned potential PET-OMat"}, "ground_state": {"method": "r²SCAN", "program": "dft", "energy_above_hull_meV_per_atom": 0, "magnetic_order": "none"}, "notes_on_the_results": {"notes": ["Every transition is moved up by 1.20 eV, which makes the least direct gap 4.59 eV, as in HSE06. The band gap in HSE06 is 4.29 eV, and without phonons nothing is absorbed between the two.", "The transition across r²SCAN's least direct gap, at a point near k = (0.04, 0, 0), is weak: its Kane energy 2|p|²/m is 0.02 eV, as a mean over polarisations (0.01 across c and 0.04 along c). The first transition at that point whose mean Kane energy is 1 eV or more lies 0.55 eV higher.", "Some polarisation reaches 1 per μm at 4.65 eV, and at 4.82 eV all of them do, a spread of 0.17 eV. By axis, it is first reached at 4.65 eV across c and 4.82 eV along c.", "Up to 12 eV, the mean ε₂, smoothed, has peaks of 4.1 at 5.7 eV, 4.9 at 8.3 eV, 4.3 at 8.8 eV and 5.4 at 9.7 eV."]}, "run_times": {"this_property": ["HSE06 single point with band energies (9 atoms, 4×4×4 k-mesh, bands at 2 k-points): 8 s on 16 vCPUs (AMD EPYC).", "r²SCAN single point with independent-particle optics, 2 runs (9 atoms, 150 k-points): 11 s (1 k-point for the optics, 25 empty bands) and 2.0 min (37 empty bands) on 4 vCPUs (AMD EPYC).", "Together these used 11 vCPU-minutes."]}}